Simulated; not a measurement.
{"formula": "ZrRh2Cu", "space_group": "P4/mmm", "property": "optical response and colour of a metal", "method": {"name": "r²SCAN", "program": "dft", "known_error": "In our tests on 21 metals, its reflectance near 633 nm missed the measured one by 4 percentage points in the median, but by 19 to 28 in copper, TiN and AuAl₂, and in an earlier test by 38 in VN."}, "notes": ["The spectrum is that of independent particles, without local fields or spin–orbit coupling. The free electrons' damping isn't calculated, but taken as 0.1 eV. The transitions between bands are smeared by 0.1 eV, and their lifetimes, which would smooth peaks and dips, are left out.", "A reflectance is a flat surface's at normal incidence, and the colour is that of its mirror reflection in daylight. They and ε are means over polarisations. The film is free-standing and has that mean ε, and the sunlight is AM1.5G. The sphere is far smaller than the wavelength, and a value for a range is a mean over photon energy.", "r²SCAN puts the filled d bands of Cu too high, so any transitions from them begin too low, in a true metal by some tenths of an eV.", "The lowest plasmon is taken as the first energy at which ε₁ rises through zero with an ε₂ under 2, or under 5 if that zero is sharp. The strongest peak of energy loss can lie far higher. Over 8 eV ε₁ often grazes zero, so the plasmon can be many eV wide, and another zero could have counted. Its energy hasn't been tested against measurement."], "values": {"unscreened_plasma_energy_of_free_electrons_eV": 4.41, "least_unscreened_plasma_energy_over_polarisations_eV": 3.84, "polarisation_of_plasmon_and_onset": "across c", "lowest_plasmon_eV": 9.7, "interband_onset_eV": null, "reflectance_percent": {"450 nm": 62, "550 nm": 59, "633 nm": 53, "650 nm": 52}, "permittivity_at_633_nm": {"ε1": 23, "ε2": 26}, "interband_ε2": {"0.5 eV": 27, "0.75 eV": 24, "1 eV": 27, "1.25 eV": 17, "1.5 eV": 15, "2 eV": 27, "3 eV": 26, "5 eV": 8.1}, "colour_CIELAB": {"L*": 81, "a*": -3, "b*": -3, "C*": 4}, "sunlight_absorbed_by_an_opaque_piece_percent": 44, "daylight_through_a_10_nm_film_percent": 11, "width_of_hyperbolic_range_eV": 0.0, "absorption_of_a_small_sphere_in_water_um2_per_um3": {"400 to 700 nm": 7.2, "700 to 1350 nm": 4.5}, "mean_interband_ε2_from_800_to_2500_nm": 22}, "structure": {"cell": {"a": 4.015, "c": 3.662}, "sites": [["Zr", "1a", 0, 0, 0], ["Rh", "2e", 0, 0.5, 0.5], ["Cu", "1c", 0.5, 0.5, 0]], "relaxed_in": "r²SCAN", "starting_structure": "a calculated one from the Alexandria database"}, "ground_state": {"method": "r²SCAN", "program": "dft", "energy_above_hull_meV_per_atom": 0, "magnetic_order": "none"}, "notes_on_the_results": {"notes": ["The free electrons' plasma energy is 4.41 eV (4.7 across c and 3.8 along c). The plasmon is given for light polarised across c, where the crystal conducts best. That polarisation's ε₁ first rises through zero at 1.35 eV, but with an ε₂ of 14 that is too damped to count as a plasmon. The lowest zero that is sharp, or has little loss, is the plasmon at 9.70 eV.", "Up to 8 eV, the mean ε₂ of the transitions between bands has a local peak of 39 at 2.4 eV. For light polarised across c, the ε₂ of the transitions between bands is already over 1 at 0.3 eV, the lowest energy that is looked at, so no onset is given. A clear window, in which it stays under 1 just above the plasmon, is looked for only where the plasmon lies under 5 eV.", "At 633 nm, depending on the polarisation, it reflects 52% across c and 57% along c, a contrast of 5 points.", "Between 0.5 and 5 eV, a small sphere of it in water absorbs with its most prominent peak at 1.36 eV, where its cross-section for each volume is 6.9 μm² per μm³ and ε is 0.61 + 14i for the polarisation that absorbs most. By 5 eV that cross-section has risen further, to 54. The sphere's plasmon needs ε₁ near −3.5 and a small ε₂.", "From 0.65 eV to 1.35 eV, ε₁ is negative for one polarisation and positive for another. But to count as hyperbolic it has to be larger in size than ε₂ in both, and no such range is 0.05 eV wide. Within that stretch it comes nearest at 0.70 eV, where ε is −19 + 39i across c and 6.9 + 12i along c."]}, "run_times": {"this_property": ["r²SCAN single point with independent-particle optics (4 atoms, 972 k-points, 34 empty bands): 4.7 min on 4 vCPUs (AMD EPYC)."]}}